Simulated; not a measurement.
{"formula": "NpCoBeP2", "space_group": "I-4m2", "property": "relaxed structure and formation energy", "method": {"name": "r²SCAN", "program": "dft", "known_error": "On compounds of Pa to Cm in our tests, with or without rVV10, it missed over 50 measured formation enthalpies by 0.07 to 0.08 eV per atom and 147 volumes by 2.2% on average."}, "notes": ["A learned potential took the relaxation's first steps, and DFT finished it. No distortion of lower symmetry was looked for, except any that an order of spins or orbitals brings, so the crystal may be unstable against one.", "The values with spin–orbit coupling rest on a further run, with no atom moved and the spins started along c. All the others leave it out. With Pa to Cm we haven't tested the coupling's effect on the formation energy against measurement, and it can differ much between functionals and between programs.", "The hull is built from a list of measured and predicted phases of these elements, in the same method. Most of those were relaxed by a learned potential and then loosely by DFT, which in a few left the potential's cell as it was.", "In our tests the cohesive energies of 22 transition metals missed by 0.4 eV per atom on average, and a compound carries its elements' errors in proportion.", "In our tests the cohesive energies of Th to Cm missed by up to 1 eV per atom.", "The states at the Fermi level are averaged over about 0.1 eV.", "Our list of phases has no other structure of this formula, so none was compared.", "r²SCAN puts the magnetic metals Cr, Fe and Co too low in energy beside many of their compounds, so one that has been made can seem unstable, most of all where that element is among its competing phases. In our tests, the formation energies of CoSb, Co₂P, Zr₂Co, HfCo₂, FeGe, FeSi and Cr₃Si lay about 0.1 to 0.2 eV per atom above measured ones, but those of Pt's alloys with Cr or Fe (CrPt₃, FePt, FePt₃ and Fe₃Pt) lay about as far below.", "A partly filled 5f shell has several states in r²SCAN, and a calculation can end in one that is up to 0.1 eV per atom above the lowest, with another gap and another ranking of the magnetic orders. In our tests, r²SCAN's volumes for metals with moments on uranium, plutonium or americium ran from 6% too small to 15% too large.", "The moments on neptunium are the spins alone, without the orbital moment, which opposes the spin and is usually as large or larger. The real moments on neptunium, and their order, may be quite different, and in many such metals they vanish.", "Neptunium has no stable isotope, so this crystal is radioactive.", "DFT can miss strong correlation in the 5f bands of neptunium, so the real states at the Fermi level may be quite different.", "r²SCAN can give a metal moments that are too large, or that the real one lacks, and can choose the wrong order."], "caution": "Some of these results are doubtful; see the notes after them.", "values": {"formation_energy_eV_per_atom": -0.792, "energy_above_hull_meV_per_atom": 65, "cohesive_energy_eV_per_atom": 4.72, "band_gap_eV": 0.0, "states_at_fermi_level_per_eV_per_atom": 0.5, "unenhanced_sommerfeld_coefficient_mJ_per_K2_per_mol_of_atoms": 1.19, "density_g_per_cm3": 8.58, "volume_Å3_per_atom": 14.2, "magnetic_order": "ferromagnetic", "kind_of_order_is_decided_in_this_method": false, "net_moment_μB_per_formula_unit": 3.68, "formation_energy_with_spin_orbit_eV_per_atom": -0.774, "band_gap_with_spin_orbit_eV": 0.0, "states_at_fermi_level_with_spin_orbit_per_eV_per_atom": 0.64, "dimensions_of_bonding": 3, "is_polar": false, "nearest_neighbours_Å": {"Be–P": 2.2, "Co–P": 2.2, "Np–P": 2.95}, "neighbours": {"Np": "8 P at 2.95 Å, 4 Co at 3.24 Å, 4 Be at 3.24 Å and 4 Np at 3.64 Å [distorted NpP₈ cube]", "Co": "4 P at 2.20 Å, 4 Be at 2.57 Å and 4 Np at 3.24 Å [CoP₄ tetrahedron]", "Be": "4 P at 2.20 Å, 4 Co at 2.57 Å and 4 Np at 3.24 Å [BeP₄ tetrahedron]", "P": "2 Co at 2.20 Å, 2 Be at 2.20 Å and 4 Np at 2.95 Å"}, "shortest_distances_of_other_pairs_Å": {"Co–Co": 3.64, "Be–Be": 3.64}, "lowest_mixture_of_other_formulas": [{"formula": "Np2BeP3", "space_group": "Pnma", "share_of_atoms": 0.557, "formation_energy_eV_per_atom": -1.143, "structure_is_from": "Alexandria"}, {"formula": "Co4Be3P", "space_group": "Cmmm", "share_of_atoms": 0.286, "formation_energy_eV_per_atom": -0.388, "structure_is_from": "our own calculations"}, {"formula": "CoP2", "space_group": "P2_1/c", "share_of_atoms": 0.086, "formation_energy_eV_per_atom": -0.519, "structure_is_from": "the Materials Project"}, {"formula": "NpCo2P2", "space_group": "P4/nmm", "share_of_atoms": 0.071, "formation_energy_eV_per_atom": -0.911, "structure_is_by_analogy": true}], "energy_above_that_mixture_meV_per_atom": 65}, "structure": {"cell": {"a": 3.638, "c": 10.728}, "sites": [["Np", "2a", 0, 0, 0], ["Co", "2c", 0, 0.5, 0.25], ["Be", "2d", 0, 0.5, 0.75], ["P", "4e", 0, 0, 0.3656]], "relaxed_in": "r²SCAN", "before_relaxation": {"source": "a calculated one from the Alexandria database", "space_group": "I-4m2", "cell": {"a": 3.55, "c": 10.991}, "sites": [["Np", "2a", 0, 0, 0], ["Co", "2c", 0, 0.5, 0.25], ["Be", "2d", 0, 0.5, 0.75], ["P", "4e", 0, 0, 0.3706]]}}, "notes_on_the_results": {"notes": ["Through its 8 P, Np shares faces with 4 Np, edges with 4 Np, 4 Co and 4 Be, and corners with 8 Co and 8 Be. Through its 4 P, Co shares edges with 4 Np and 4 Be, and corners with 8 Np and 4 Co (Co–P–Co 111°). Through its 4 P, Be shares edges with 4 Np and 4 Co, and corners with 8 Np and 4 Be (Be–P–Be 111°).", "The formation energy is relative to α-Np, ferromagnetic fcc Co (lower in r²SCAN than its usual form), hcp Be and black P (measured enthalpies usually start from red P or else from white P, which lies higher).", "The magnetic order is undecided, since an order that lay near or below parallel spins in rougher runs has no final run on this structure.", "A distortion to a lower symmetry strains the crystal by up to 0.5%, which is averaged out in the structure that is given."]}, "run_times": {"relaxation_and_ground_state": ["The learned potential PET-OMat, first guess at the structure, which DFT may not use (5 atoms): 11 s on 4 vCPUs (AMD EPYC).", "r²SCAN single point, 6 runs (spin-polarised): from 26 s (5 atoms, 147 k-points) to 2.0 min (5 atoms, 1,200 k-points) on 4 vCPUs (Intel Xeon), summing to 7.8 min.", "r²SCAN single point, 5 runs (spin-polarised): from 35 s (10 atoms, 288 k-points, light settings) to 3.3 min (10 atoms, 756 k-points) on 16 vCPUs (Intel Xeon), summing to 8.4 min.", "r²SCAN relaxation (5 atoms, 576 k-points, spin-polarised, 8 steps): 4.7 min on 4 vCPUs (Intel Xeon).", "r²SCAN relaxation, 2 runs (10 atoms, 288 k-points, spin-polarised, 7 steps): 2.8 to 4.2 min each on 16 vCPUs (Intel Xeon).", "r²SCAN single point with band energies (5 atoms, 1,200 k-points, bands at 848 k-points, spin-polarised): 2.3 min on 16 vCPUs (Intel Xeon).", "r²SCAN single point with density of states (5 atoms, 243 k-points, 1,944-point k-mesh for the density of states, spin-polarised): 46 s on 16 vCPUs (Intel Xeon).", "r²SCAN+SOC single point with density of states (5 atoms, 243 k-points, 1,944-point k-mesh for the density of states): 2.7 min on 16 vCPUs (Intel Xeon).", "Together these used 6.5 vCPU-hours."]}}